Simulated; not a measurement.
{"formula": "AcMg2NbN4", "space_group": "Pmn2_1", "property": "spin–orbit splittings at the band edges", "method": {"name": "r²SCAN with spin–orbit coupling", "program": "dft", "known_error": "In our tests on 11 semiconductors with no atom heavier than tellurium, r²SCAN's split-off energies were typically 5% under the measured ones (in Carrier and Wei, arXiv:cond-mat/0403409), while its gaps are usually too narrow, and its spin splittings have had only one test against measurement (Sakano et al., arXiv:1205.3005)."}, "notes": ["The bands, and so the gap, were made self-consistent with spin–orbit coupling, with no atom moved.", "Coordinates of k are in the reciprocal axes of the conventional cell.", "The remaining notes are on the crystal's structure and ground state.", "The gap in r²SCAN is typically 20 to 30% too narrow, by our tests."], "values": {"r²SCAN_gap_without_the_coupling_eV": 2.48, "r²SCAN_gap_with_the_coupling_eV": 2.43, "valence_top_at": "near k = (0.03, 0.5, 0)", "conduction_bottom_at": "near k = (0.01, 0, 0)", "valence_spin_splitting_meV": 17, "valence_spin_splitting_coefficient_α_eV_Å": 0.34, "conduction_spin_splitting_meV": 3, "conduction_spin_splitting_coefficient_α_eV_Å": 0.18}, "structure": {"cell": {"a": 7.59, "b": 5.842, "c": 5.569}, "sites": [["Mg", "4b", 0.2491, 0.1707, 0], ["Ac", "2a", 0, 0.3106, 0.4873], ["Nb", "2a", 0, 0.7007, 0.0045], ["N", "2a", 0, 0.3643, 0.9628], ["N", "2a", 0, 0.7305, 0.3538], ["N", "4b", 0.2086, 0.8423, 0.8687]], "relaxed_in": "r²SCAN", "starting_structure": "a calculated one from the Alexandria database"}, "ground_state": {"method": "r²SCAN", "program": "dft", "energy_above_hull_meV_per_atom": 2, "magnetic_order": "none"}, "notes_on_the_results": {"notes": ["Without the coupling, the valence edge at the zone-boundary point k = (0, 0.5, 0) has three levels within 243 meV. With it, the second pair of levels there lies 204 meV lower than the first, and the third 339 meV lower. The closest fit to one threefold level has a split-off energy of 174 meV. That doesn't count as a value, since without the coupling another level lies only 92 meV beyond them, and may be among those pairs.", "Without the coupling, the conduction edge isn't a threefold level that lies clear of the other bands, so it gets no split-off energy.", "Spins at the valence edge: the band's two branches lie 17 meV apart. The edge lies 0.026 Å⁻¹ from the zone-boundary point k = (0, 0.5, 0), where time reversal makes them meet, and 4.4 meV higher than the band there. Near that point they part by 2αk, with a linear coefficient α of 0.34 eV Å along [1 0 0] and next to nothing across it. The spins keep mostly to one axis, along [0 1 0]. Their component along it makes up 100% of their squared length, with each direction of k weighted by its splitting squared. Rashba's pattern makes up 48% of the spins' squared length, with the same weights.", "Spins at the conduction edge: the band's two branches lie 3.1 meV apart. The edge lies 0.009 Å⁻¹ from Γ, where time reversal makes them meet, and under 1 meV lower than the band there. Near Γ they part by 2αk, with a linear coefficient α of 0.18 eV Å along [1 0 0] and next to nothing across it. The spins keep mostly to one axis, along [0 1 0]. Their component along it makes up 93% of their squared length, with each direction of k weighted by its splitting squared. Rashba's pattern makes up 75% of the spins' squared length, with the same weights."]}, "run_times": {"this_property": ["r²SCAN+SOC single point with band energies (16 atoms, 36 k-points, with a search for the band edges over many further k-points): 4.1 min on 16 vCPUs (Intel Xeon)."]}}